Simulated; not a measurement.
{"stack_from_the_bottom_up": "Rh(111) | about 28 O atoms per nm² | Rh(111)", "subject": "The electrical resistance and the adhesion of a join that holds foreign atoms, such as an etch, a precursor or the air leaves, as at the floor of a via in a chip's wiring.", "series": ["Conductors on both sides of about 28 O atoms per nm² (what changes is the conductor)", "O between two crystals of Rh(111) (what changes is its amount)"], "method": {"structure": "Plane-wave PAW r²SCAN in our DFT code, at 0 K, with a smooth cutoff centred on 540 eV and no spin–orbit coupling. The slab has 111 atoms and 56 Å², with vacuum beyond it and a dipole correction. Its crystals share one plane lattice, at which each bulk was relaxed along the normal. Each lead's outer planes keep that bulk's spacing, and the upper ones move as one block. The rest was relaxed with 16 k-points in the plane and 0.2 eV of Gaussian smearing, without spin.", "search": "The learned potentials PET-MAD-XS and PET-MAD proposed forms, in 1,575 relaxations and short anneals. Those varied each crystal's translation and twin, the foreign atoms' places, and the number of each lead's atoms at its face (by whole formula units), which come from or go to its bulk. 3 of 4 independent searches ended within 0.01 J/m² of PET-MAD's lowest. r²SCAN relaxed 12 forms, and the lowest that kept both leads' crystals whole is given. The faces, their orientation and the repeat were chosen, and the foreign atoms were kept at the join and from forming a gas's molecules, so their loss wasn't tried.", "resistance": "Landauer transmission at zero bias between two semi-infinite perfect crystals, from plane-wave PAW DFT in our DFT code, in r²SCAN, PBEsol and LAK (the meta-GGA of Lebeda, Aschebrock and Kümmel), all on one structure. The junction's potential comes from a slab of 201 atoms, with about 15 Å or more of each crystal, k-points that span 38 Å or more, a Gaussian smearing of 0.1 eV and no search for lower electronic states. Each crystal's potential comes from a bulk run of its own. The plane waves fade out smoothly around 540 eV in r²SCAN, 510 eV in PBEsol and 570 eV in LAK. The conductance per area, G, is averaged over the electrons' energies at 300 K, with the atoms at rest, and is summed over 100 inequivalent k-points in r²SCAN, on a fixed mesh of 14×14. With G₁ and G₂ the perfect crystals' ballistic conductances, the specific resistance is 1/G − (1/G₁ + 1/G₂)/2, a formula that takes the arriving electrons' directions to be randomised. 1 fΩ m² is 10⁻¹⁵ Ω m².", "adhesion": "The work of separation is the least that was found for a cut at the join, with the foreign atoms free to take any place on either face, so a fast crack may need more. The leads' atoms only relax after each such move, though that can rebuild a face. None comes from or goes to the bulk on parting, so the faces keep any vacancies of the join. The potentials relaxed 758 partings, and r²SCAN their best 6. Those came from two independent searches, whose works differed by 0.05 J/m² (3.3%). They tried other places for the foreign atoms only in cuts that ran among them or within about a plane of the nearest, though then from any depth, and only relaxed the other cuts. Each half keeps the stack's plane lattice, and was shaken and relaxed by r²SCAN, with no other search for reconstructions. The energies are single points with 28 k-points and 0.15 eV of smearing, extrapolated to none, each with a search for lower electronic states, which tries other magnetic orders in r²SCAN only. PBEsol and RPBE use r²SCAN's structures, scaled evenly to their own mean volume of the two leads."}, "checks_and_errors": {"resistance": "This method missed its lab check. On sharp joins of 27 pairs of elemental metals, the main method differed from the resistances measured in cold, mostly sputtered multilayers by a factor of 1.8 on average, with 16 too high, and several off by over threefold. A magnet counted by a quarter of the sum of its two spins' resistances. Without the 4 pairs that mix most in those samples the mean factor was 1.6. Where two pairs' measurements differ by over 75%, it ordered them rightly 83% of the time. Through a layer of h-BN it was many orders of magnitude under the one measurement, whose transferred sheet may not have been in clean contact. We found no usable measurement for a conducting liner, a residue or a compound's join. As a second code, SIESTA with TBtrans repeated 88 of our smaller junctions in PBEsol, on the same structures and by the same formula. Of those, 53 had a liner or residue, and 81 were drawn at random. It gave no result on 2 more. It hadn't finished 2 more. Our DFT code's whole resistance differed from SIESTA's by a median 1.9%, and by at most 17%.", "adhesion": "Works of adhesion missed our lab check, on 12 similar pairs, nearly all with Cu. Clean cells at 0 K differed from the measurements, most of which were made hot, by 99% of their size on average (10 too high).", "our_tests_of_these_stacks": "In 12 stacks, longer leads with refined k-points moved the resistance by under 4%, but by 9% through graphene. In eight, denser k-points moved the work by under 1%. The structure is far less sure. Nearly tied forms have differed twofold in resistance. In ten such joins a repeat of 1.6 to 2 times the area, with nearly the same amount, changed the resistance by a median 11% and by up to 33%. It changed the work by a median 11% and by up to 43%, except that the weakest join's doubled. Those changes include any misses of the searches. In 12 drawn at random, a search of twice the effort from another seed ended over 0.01 J/m² lower twice and higher twice, by up to 0.09 J/m² (about 4% of a typical work). ", "limits": "A join with foreign atoms is in the lowest form that was found with the conductors' faces free to rearrange, and not as a process would leave it. Leads of one conductor are aligned or twinned, so their clean join has no ordinary grain boundary and little or no resistance, whereas two conductors' has its own. The repeat is too small for wide islands. Semilocal functionals can make an oxide or a halide conduct too well."}, "layers_in_r²SCAN": {"lower Rh": {"crystal": "fcc", "surface_cells": 9, "principal_strains_in_the_plane_percent": [0.0, 0.0], "strain_along_the_normal_percent": 0.0}, "O": {"atoms": {"O": 16}, "atoms_per_nm2": 28.4, "range_of_their_heights_A": 4.37}, "upper Rh": {"crystal": "fcc", "surface_cells": 9, "principal_strains_in_the_plane_percent": [0.0, 0.0], "strain_along_the_normal_percent": 0.0, "least_angle_between_its_closest_rows_and_those_of_the_crystal_below_deg": 0, "orientation": "the lower lead's, turned by 180° about the normal"}, "the_conductor's_atoms_at_the_join_beyond_two_perfect_faces": 5}, "resistance": {"by_method": {"r²SCAN": {"specific_resistance_fOhm_m2": 5.23, "conductance_per_fOhm_m2": 0.1759, "perfect_crystal's_ballistic_conductance_per_fOhm_m2": 2.17, "percent_of_channels_reflected": 91.9, "change_in_the_resistance_on_every_other_k_point_percent": 0.9}, "PBEsol": {"specific_resistance_fOhm_m2": 3.15, "conductance_per_fOhm_m2": 0.2768, "perfect_crystal's_ballistic_conductance_per_fOhm_m2": 2.17, "percent_of_channels_reflected": 87.2, "change_in_the_resistance_on_every_other_k_point_percent": 2.0}, "LAK": {"specific_resistance_fOhm_m2": 7.76, "conductance_per_fOhm_m2": 0.1218, "perfect_crystal's_ballistic_conductance_per_fOhm_m2": 2.22, "percent_of_channels_reflected": 94.5, "change_in_the_resistance_on_every_other_k_point_percent": 0.9}}, "range_across_methods_as_percent_of_their_mean": 85.6, "what_it_adds_to_a_via_of_10_by_10_nm_in_r²SCAN_ohm": 52.3}, "adhesion": {"the weakest cut": {"work_of_separation_J_m2": {"r²SCAN": 1.37, "PBEsol": 1.0, "RPBE": 0.28}, "O_atoms_on_each_half": {"lower": 2, "upper": 14}, "outer_layers_of_each_relaxed_half_ending_at_its_face": {"lower": "9 Rh / 9 Rh / 2 O", "upper": "7 Rh / 7 O / 7 Rh / 7 O"}, "work_functions_of_the_parted_faces_in_r²SCAN_eV": {"lower half": 5.63, "upper half": 7.17}}}, "other_low_forms": [{"upper_lead's_orientation": "turned by 180° about the normal from the given form's", "r²SCAN_energy_over_the_given_form_J_m2": 0.023, "r²SCAN_specific_resistance_fOhm_m2": 5.24}], "with_copper_for_comparison": {"Cu(111) | about 28 O atoms per nm² | Cu(111)": {"specific_resistance_fOhm_m2": {"r²SCAN": 71.8, "PBEsol": 53.6, "LAK": 84.1}, "work_of_separation_J_m2": {"r²SCAN": 1.22, "PBEsol": 1.03, "RPBE": 0.43}, "notes": ["On parting, 21 Cu of the leads moved by over 1 Å (up to 3.6), and the work includes whatever that rebuilding gains."]}}, "bonds_and_charges_in_r²SCAN": {"O": {"its_atoms": {"O": {"atoms": 16, "mean_bader_charge_e": -0.93, "mean_hirshfeld_moment_muB": 0.0}}, "their_neighbours": {"O-O": {"shortest_A": 2.6}, "O-Rh": {"shortest_A": 1.99, "within_2.5_A": {"for_each_atom": 4.0, "mean_A": 2.05}}}, "the_leads'_atoms_within_its_range_of_heights": {"Rh": {"atoms": 14, "mean_bader_charge_e": 0.9, "mean_hirshfeld_moment_muB": -0.02}}, "the_leads'_atoms_that_it_touches_beyond_that_range": {"Rh": {"atoms": 9, "mean_bader_charge_e": 0.2, "mean_hirshfeld_moment_muB": -0.02}}}, "the leads' deeper relaxed planes": {"lower Rh": {"Rh": {"atoms": 18, "mean_bader_charge_e": 0.01, "mean_hirshfeld_moment_muB": -0.04}}, "upper Rh": {"Rh": {"atoms": 16, "mean_bader_charge_e": 0.0, "mean_hirshfeld_moment_muB": -0.09}}}, "net_bader_charge_e_per_nm2": {"O": -26.4}}, "notes": ["From the bottom up, the repeat's layers of atoms around the O are 9 Rh / 9 Rh / 7 O / 7 Rh / 7 O / 7 Rh + 2 O / 9 Rh / 9 Rh, with 2.2, 2.0, 1.0, 1.0, 2.1, 2.2 and 2.2 Å between their mean heights. One plane there is crossed by no bond of under 3.09 Å between the leads' atoms.", "On parting, 4 Rh of the leads moved by over 1 Å (up to 1.9), and the work includes whatever that rebuilding gains.", "r²SCAN found moments of up to 0.5 μB in the stack, 0.5 μB in the lower half and 0.4 μB in the upper half, counting the slab's far faces. The other methods' single points lost them, so those moments may be an artefact of r²SCAN."], "structure": {"about": "The relaxed slab. Its first 18 atoms and its next 18 are perfect crystal, which the lower and the upper lead continue.", "cell_A": [[8.0627, 0.0, 0.0], [-4.0313, 6.9825, 0.0], [0.0, 0.0, 37.0]], "atoms_A": [["Rh", 2.688, 3.103, 8.694], ["Rh", 1.344, 5.431, 8.694], ["Rh", 4.031, 0.776, 8.694], ["Rh", 5.375, 3.103, 8.694], ["Rh", 4.031, 5.431, 8.694], ["Rh", 6.719, 0.776, 8.694], ["Rh", 0.0, 3.103, 8.694], ["Rh", -1.344, 5.431, 8.694], ["Rh", 1.344, 0.776, 8.694], ["Rh", 1.344, 3.879, 6.5], ["Rh", 0.0, 6.207, 6.5], ["Rh", 2.688, 1.552, 6.5], ["Rh", 4.031, 3.879, 6.5], ["Rh", 2.688, 6.207, 6.5], ["Rh", 5.375, 1.552, 6.5], ["Rh", -1.344, 3.879, 6.5], ["Rh", -2.688, 6.207, 6.5], ["Rh", 0.0, 1.552, 6.5], ["Rh", 5.897, 1.967, 27.95], ["Rh", 3.209, 6.622, 27.95], ["Rh", 4.553, 4.295, 27.95], ["Rh", 3.209, 1.967, 27.95], ["Rh", 0.522, 6.622, 27.95], ["Rh", 1.866, 4.295, 27.95], ["Rh", 0.522, 1.967, 27.95], ["Rh", -2.166, 6.622, 27.95], ["Rh", -0.822, 4.295, 27.95], ["Rh", 4.553, 2.743, 30.144], ["Rh", 5.897, 0.416, 30.144], ["Rh", 3.209, 5.071, 30.144], ["Rh", 1.866, 2.743, 30.144], ["Rh", 3.209, 0.416, 30.144], ["Rh", 0.522, 5.071, 30.144], ["Rh", -0.822, 2.743, 30.144], ["Rh", 0.522, 0.416, 30.144], ["Rh", -2.166, 5.071, 30.144], ["Rh", 6.739, 0.899, 15.244], ["Rh", 5.257, 3.166, 15.255], ["Rh", 4.036, 5.434, 15.156], ["Rh", 1.352, 0.647, 15.255], ["Rh", 0.004, 3.106, 15.128], ["Rh", -1.248, 5.36, 15.251], ["Rh", 4.03, 0.781, 15.282], ["Rh", 2.578, 3.056, 15.248], ["Rh", 1.456, 5.502, 15.243], ["Rh", 5.361, 1.572, 13.087], ["Rh", 3.981, 3.863, 13.072], ["Rh", 2.699, 6.265, 13.072], ["Rh", 0.032, 1.548, 13.052], ["Rh", -1.365, 3.856, 13.055], ["Rh", -2.647, 6.172, 13.073], ["Rh", 2.679, 1.533, 13.088], ["Rh", 1.332, 3.911, 13.054], ["Rh", 0.02, 6.212, 13.089], ["Rh", 4.032, 2.329, 10.876], ["Rh", 2.69, 4.65, 10.87], ["Rh", 5.375, -0.003, 10.876], ["Rh", -1.347, 2.329, 10.867], ["Rh", -2.684, 4.659, 10.871], ["Rh", -0.006, 0.001, 10.869], ["Rh", 1.343, 2.324, 10.867], ["Rh", 0.002, 4.657, 10.868], ["Rh", 2.685, 0.001, 10.876], ["Rh", -1.178, 6.484, 18.351], ["Rh", 5.808, 1.867, 21.36], ["Rh", 1.738, 1.397, 21.358], ["Rh", 2.609, 4.122, 21.294], ["Rh", -2.318, 5.12, 21.355], ["Rh", 0.883, 6.187, 21.307], ["Rh", 0.061, 3.515, 21.385], ["Rh", 4.039, 5.438, 18.177], ["Rh", 3.433, 6.762, 21.372], ["Rh", 0.518, 0.462, 23.585], ["Rh", -2.193, 5.073, 23.753], ["Rh", -0.896, 2.712, 23.582], ["Rh", 5.875, 0.375, 23.518], ["Rh", 3.205, 5.133, 23.601], ["Rh", 4.5, 2.808, 23.519], ["Rh", 3.162, 0.363, 23.532], ["Rh", 0.457, 5.036, 23.593], ["Rh", 1.829, 2.816, 23.535], ["Rh", 7.236, 1.192, 25.783], ["Rh", 4.546, 5.861, 25.814], ["Rh", 5.897, 3.501, 25.812], ["Rh", 4.541, 1.213, 25.705], ["Rh", 1.856, 5.863, 25.786], ["Rh", 3.21, 3.524, 25.76], ["Rh", 1.877, 1.196, 25.761], ["Rh", -0.806, 5.864, 25.81], ["Rh", 0.521, 3.512, 25.777], ["Rh", 5.772, 0.426, 18.299], ["O", 2.257, 1.207, 19.381], ["Rh", 1.13, 4.46, 18.271], ["Rh", 0.585, 1.483, 18.323], ["Rh", 3.494, 2.457, 18.363], ["O", 2.205, 5.753, 17.205], ["O", 7.525, 0.055, 19.287], ["O", -2.348, 5.108, 19.259], ["O", -0.684, 4.869, 17.26], ["O", 4.68, 3.669, 17.241], ["O", -1.116, 6.745, 21.574], ["Rh", -1.712, 3.44, 18.302], ["O", -2.842, 6.895, 17.256], ["O", -0.001, 3.169, 19.354], ["O", 0.562, 6.092, 19.311], ["O", 6.929, 1.7, 17.254], ["O", 4.578, 3.482, 21.56], ["O", 2.861, 4.161, 19.254], ["O", 1.832, 2.818, 17.277], ["O", 4.035, 0.802, 17.341], ["O", 5.299, 2.059, 19.359]]}, "run_times": ["r²SCAN relaxation of a bulk crystal, in our DFT code (1 atoms): 5 s on 8 vCPUs (AMD EPYC).", "r²SCAN relaxation of the bulk crystals on their common plane lattice, in our DFT code (1 atoms): 7 s on 8 vCPUs (AMD EPYC).", "search for the stack's forms with the learned potentials PET-MAD-XS and PET-MAD, 4 runs (111 atoms): 1,976 to 3,364 s each on 16 vCPUs (AMD EPYC).", "r²SCAN relaxation of the stack, in our DFT code, 11 runs (110 to 112 atoms): 22 to 50 s each on one H200.", "r²SCAN single point of a strained bulk crystal, in our DFT code (1 atoms): 11 s on 8 vCPUs (AMD EPYC).", "r²SCAN relaxation of the stack, in our DFT code (109 atoms): 25 s on one H100.", "r²SCAN single point, in our DFT code, 4 runs (47 to 111 atoms): 59 to 180 s each on one H200.", "search for the weakest cut with the learned potentials PET-MAD-XS and PET-MAD, 2 runs (111 atoms): 303 to 390 s each on 16 vCPUs (AMD EPYC).", "r²SCAN relaxation of one of the parted halves, in our DFT code, 10 runs (46 to 65 atoms): 9 to 20 s each on one H200.", "r²SCAN relaxation of one of the parted halves, in our DFT code, 2 runs (47 to 48 atoms): 12 to 13 s each on one H100.", "PBEsol relaxation of a bulk crystal, in our DFT code (1 atoms): 4 s on 16 vCPUs (AMD EPYC).", "PBEsol single point, in our DFT code, 3 runs (47 to 111 atoms): 15 to 30 s each on one H200.", "RPBE relaxation of a bulk crystal, in our DFT code (1 atoms): 6 s on 16 vCPUs (AMD EPYC).", "RPBE single point, in our DFT code, 3 runs (47 to 111 atoms): 21 to 45 s each on one H200.", "r²SCAN transmission in our DFT code, 2 runs (201 atoms): 101 to 106 s each on one H200.", "PBEsol transmission in our DFT code (201 atoms): 96 s on one H100.", "LAK transmission in our DFT code (201 atoms): 108 s on one H200."]}